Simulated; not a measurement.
{"material": "TiN(001) on LiTaO₃(10−10) (lithium niobate structure)", "family": "metal films on oxides and halides", "design": {"metal": "TiN(001)", "substrate": "LiTaO3(10-10)"}, "interface": "TiN(001) on LiTaO₃(10−10) (lithium niobate structure)", "metal_structure": "rock salt", "model": "A clean film on a clean face, at 0 K. It is strained to a common cell with at least six of its atoms to a layer, and never to a smaller one or a multiple of that, even where the two lattices match, so it usually meets the face at many different sites. The work of adhesion is the work to part them, or twice the metal's surface energy if that is less. The contact angle follows from it by the Young–Dupré equation.", "method": "r²SCAN+rVV10 with PAW at 450 eV, in the DFT code. The learned potential PET-MAD searched for the face's reconstruction and the film's placing, and DFT relaxed the lowest that it found, with the ceramic's lower half held and the film's outer layers rigid. There is no dipole correction. Each material's crystal and surface energy, and an insulator's band edges, were calculated once beforehand, and aren't among this design's timed runs.", "check_against_measurements": {"summary": "The work of adhesion was compared with published wetting, mostly read at second hand (Harding 1970, Ogino 1973, Li 1992, Gladkikh 2015, and others). Nearly all is of liquid drops, whose works were divided by 0.78, the median ratio of the liquids' measured tensions to the calculated surface energies. On 46 pairs, changes were 0.73 J/m² off, against 0.84 for predicting none, but changes of substrate alone were no better than predicting none, and Fe, Co and Ni on silica came out about 1 J/m² too low. So the least change is supported only for a change of metal. A single contact angle, fitted to all pairs, does better, at 0.60. Pairs that reacted in the laboratory were left out, though some are allowed here, such as Ti on MgO. The angle was not scored, and the height and the barrier are unchecked. Three pairs that were found later, on Y₂O₃ and BaTiO₃, were missed by 0.4 to 0.6 J/m², and leave those figures nearly as they are. Only 16 of the listed crystals were compared, so the rest are unchecked, as are films of Sb, Bi and compounds.", "properties": {"work of adhesion": {"bar": "missed, with an error in a change of 0.73 J/m² where at most 0.45 was allowed, and 73% of signs right where 80% were needed", "least_change_taken_as_resolved": "0.8 J/m²"}}, "failed": {"a work of adhesion's change between two substrates": "an error in a change of 0.68 J/m², against a bar of 0.45 and 0.60 for predicting no change"}}, "known_limit": "The work to part is the strained film's, while the metal's surface energy is the unstrained one. The contact angle, the cap on the work of adhesion and any interface energy therefore mix the two, and may be biased where the strain changes the film's area by over 5%, as it does in this cell. The size of that bias wasn't calculated.", "warnings": ["A barrier below about 1 eV may be no barrier at all, since r²SCAN's Fermi level stops near its own conduction edge, which lies up to 0.8 eV below HSE06's.", "There is no Hubbard U, and no spin unless the metal is a magnet, so electrons that pass to the oxide's cations are poorly described.", "The film is perfectly ordered, and none of its elements is let gather at a face. Its contact angle is only formal."], "caution": "Some of these results are doubtful; see the notes after them.", "work_of_adhesion_J_per_m2": 1.16, "work_to_part_J_per_m2": 1.16, "work_to_part_before_sides_relax_J_per_m2": 2.61, "work_to_part_by_PET_MAD_J_per_m2": 0.65, "given_back_as_sides_relax_J_per_m2": {"film": 0.5, "ceramic": 0.95}, "contact_angle_degrees": 110, "metal_surface_energy_J_per_m2": 1.78, "ceramic_surface_energy_mean_of_both_faces_J_per_m2": 1.66, "first_layer_above_highest_ceramic_atom_angstrom": 1.8, "first_layer_to_nearest_ceramic_atom": {"N–O": {"least_angstrom": 2.54, "mean_angstrom": 2.81, "film_atoms": 17, "film_atoms_near_the_least": 13, "near_means_within_angstrom": 0.35}, "N–Li": {"least_angstrom": 2.11, "mean_angstrom": 3.31, "film_atoms": 17, "film_atoms_near_the_least": 4, "near_means_within_angstrom": 0.35}, "N–Ta": {"least_angstrom": 1.94, "mean_angstrom": 3.5, "film_atoms": 17, "film_atoms_near_the_least": 3, "near_means_within_angstrom": 0.35}, "Ti–O": {"least_angstrom": 1.95, "mean_angstrom": 2.62, "film_atoms": 17, "film_atoms_near_the_least": 6, "near_means_within_angstrom": 0.35}, "Ti–Li": {"least_angstrom": 2.76, "mean_angstrom": 3.28, "film_atoms": 17, "film_atoms_near_the_least": 9, "near_means_within_angstrom": 0.35}, "Ti–Ta": {"least_angstrom": 2.97, "mean_angstrom": 3.49, "film_atoms": 17, "film_atoms_near_the_least": 5, "near_means_within_angstrom": 0.35}}, "in_the_top_angstrom_of_a_cell_of_the_bare_face": "4 O and 2 Li", "area_angstrom2": 140.8, "film_principal_strains": [-0.017, -0.056], "angle_as_laid_between_film_shortest_in_plane_bond_and_face_shortest_repeat_degrees": 11.7, "k_mesh": [3, 2, 1], "electron_barrier_with_HSE06_edges_eV": 0.71, "ceramic_HSE06_gap_on_its_mesh_eV": 5.48, "barrier_range_over_the_middle_atoms_eV": 1.78, "barrier_definition": "The bulk's HSE06 conduction edge, lined up on the electrostatic potential at the slab's middle atoms, less the slab's r²SCAN+rVV10 Fermi level. The range is the span of those atoms' line-ups. That span is between single sites of a thin, relaxed slab, and isn't the mean's error. In 173 test designs the innermost atoms alone moved the mean by at most about 0.25 eV.", "bulk_HSE06_and_r2SCAN_edges_seconds_on_16_CPUs": 25, "crystals": ["LiTaO₃ is indexed in R3c, with a = 5.116 Å, c = 13.763 Å, as DFT relaxed it. It started from the Crystallography Open Database's entry 2101846, which PET-MAD relaxed first."], "structure_relaxed_by_PET_MAD": {"cell_angstrom": [[3.565, -9.59, 0.0], [14.683, 0.0, 0.0], [0.0, 0.0, 28.23]], "elements": ["O", "O", "O", "O", "O", "O", "O", "O", "Li", "Li", "Li", "Li", "Ta", "Ta", "Ta", "Ta", "O", "O", "O", "O", "O", "O", "O", "O", "O", "O", "O", "O", "Li", "Li", "Li", "Li", "Ta", "Ta", "Ta", "Ta", "O", "O", "O", "O", "O", "O", "O", "O", "O", "O", "O", "O", "Li", "Li", "Li", "Li", "Ta", "Ta", "Ta", "Ta", "O", "O", "O", "O", "O", "O", "O", "O", "O", "O", "O", "O", "Li", "Li", "Li", "Li", "Ta", "Ta", "Ta", "Ta", "O", "O", "O", "O", "O", "O", "O", "O", "O", "O", "O", "O", "Li", "Li", "Li", "Li", "Ta", "Ta", "Ta", "Ta", "O", "O", "O", "O", "O", "O", "O", "O", "O", "O", "O", "O", "Li", "Li", "Li", "Li", "Ta", "Ta", "Ta", "Ta", "O", "O", "O", "O", "Ti", "Ti", "Ti", "Ti", "Ti", "Ti", "Ti", "Ti", "Ti", "Ti", "Ti", "Ti", "Ti", "Ti", "Ti", "Ti", "Ti", "N", "N", "N", "N", "N", "N", "N", "N", "N", "N", "N", "N", "N", "N", "N", "N", "N", "Ti", "Ti", "Ti", "Ti", "Ti", "Ti", "Ti", "Ti", "Ti", "Ti", "Ti", "Ti", "Ti", "Ti", "Ti", "Ti", "Ti", "N", "N", "N", "N", "N", "N", "N", "N", "N", "N", "N", "N", "N", "N", "N", "N", "N", "Ti", "Ti", "Ti", "Ti", "Ti", "Ti", "Ti", "Ti", "Ti", "Ti", "Ti", "Ti", "Ti", "Ti", "Ti", "Ti", "Ti", "N", "N", "N", "N", "N", "N", "N", "N", "N", "N", "N", "N", "N", "N", "N", "N", "N", "Ti", "Ti", "Ti", "Ti", "Ti", "Ti", "Ti", "Ti", "Ti", "Ti", "Ti", "Ti", "Ti", "Ti", "Ti", "Ti", "Ti", "N", "N", "N", "N", "N", "N", "N", "N", "N", "N", "N", "N", "N", "N", "N", "N", "N"], "positions_angstrom": [[2.178, -5.12, 5.5], [0.395, -0.324, 5.5], [10.102, -6.69, 5.5], [8.32, -1.895, 5.5], [11.393, -3.023, 6.428], [13.176, -7.818, 6.428], [5.548, -7.052, 6.429], [3.766, -2.257, 6.429], [11.928, -6.438, 6.149], [10.146, -1.643, 6.149], [5.506, -8.912, 6.149], [3.724, -4.116, 6.149], [9.339, -7.655, 6.781], [7.557, -2.86, 6.781], [15.652, -4.887, 6.781], [13.87, -0.092, 6.781], [7.039, -4.629, 6.499], [8.821, -9.424, 6.499], [14.104, -3.885, 6.499], [15.887, -8.68, 6.499], [8.057, -6.739, 7.792], [6.275, -1.944, 7.792], [13.497, -1.622, 7.793], [15.279, -6.417, 7.793], [3.728, -8.656, 8.012], [1.946, -3.861, 8.012], [8.966, -2.998, 8.012], [10.749, -7.793, 8.012], [15.285, -2.434, 8.211], [17.068, -7.229, 8.211], [8.882, -4.957, 8.21], [7.1, -0.162, 8.21], [12.504, -3.474, 7.727], [14.286, -8.269, 7.727], [6.096, -5.986, 7.727], [4.314, -1.19, 7.727], [12.175, -5.362, 7.999], [10.392, -0.567, 7.999], [4.614, -4.77, 8.0], [6.396, -9.566, 8.0], [11.455, -2.828, 9.244], [13.237, -7.624, 9.244], [5.724, -7.16, 9.244], [3.942, -2.364, 9.244], [7.327, -4.769, 9.415], [9.11, -9.564, 9.415], [14.231, -3.591, 9.415], [16.013, -8.386, 9.415], [7.83, -8.005, 9.463], [6.048, -3.21, 9.463], [14.281, -5.607, 9.463], [12.498, -0.812, 9.463], [5.035, -9.044, 9.463], [3.253, -4.249, 9.463], [11.486, -6.646, 9.463], [9.703, -1.851, 9.463], [2.936, -6.122, 9.662], [1.154, -1.327, 9.662], [10.022, -5.434, 9.662], [8.24, -0.639, 9.662], [3.8, -8.411, 10.711], [1.986, -3.694, 10.808], [9.132, -3.151, 10.766], [10.848, -7.882, 10.811], [12.505, -5.654, 10.848], [10.598, -0.759, 11.285], [4.69, -4.43, 10.826], [6.467, -9.139, 10.955], [11.529, -3.947, 10.773], [13.965, -8.438, 10.787], [4.646, -6.365, 10.663], [3.09, -1.551, 10.783], [8.361, -5.027, 10.913], [6.622, -0.169, 10.917], [14.913, -2.756, 10.898], [16.706, -7.467, 10.915], [7.951, -6.89, 11.337], [5.993, -2.06, 11.207], [13.473, -1.446, 11.067], [15.136, -6.436, 11.27], [7.108, -4.349, 12.228], [9.073, -9.014, 12.401], [14.343, -4.036, 12.206], [16.418, -8.806, 12.256], [3.171, -6.313, 12.212], [1.128, -1.449, 12.355], [9.618, -5.177, 12.634], [7.999, -0.824, 12.123], [16.548, -4.803, 12.58], [14.92, 0.209, 12.297], [9.886, -7.144, 12.311], [8.028, -2.62, 12.547], [13.582, -5.923, 12.557], [12.446, -1.15, 12.696], [7.186, -8.305, 12.635], [5.32, -3.394, 12.422], [11.764, -2.951, 12.496], [13.31, -7.914, 12.64], [5.114, -8.21, 13.083], [3.663, -2.481, 12.548], [12.121, -5.27, 13.579], [11.282, -0.233, 14.026], [4.813, -4.956, 13.806], [7.177, -9.868, 13.878], [7.173, -6.994, 14.0], [6.095, -2.586, 14.015], [13.715, -1.568, 14.004], [14.734, -5.865, 14.091], [6.819, -5.151, 13.946], [5.71, -0.674, 13.937], [14.567, -3.597, 14.039], [15.448, -7.836, 13.86], [4.132, -6.774, 13.798], [2.297, -1.762, 13.727], [10.595, -3.967, 13.649], [13.037, -9.834, 13.117], [2.504, -7.426, 14.379], [1.85, -3.538, 14.167], [9.582, -2.306, 13.714], [11.792, -9.53, 14.441], [13.717, -11.786, 16.401], [12.531, -3.909, 16.444], [13.118, -7.832, 16.511], [14.852, -5.623, 16.144], [16.635, -3.369, 16.238], [15.442, -9.558, 16.378], [17.217, -7.286, 16.337], [19.051, -4.959, 16.307], [20.785, -2.722, 16.062], [17.731, -11.203, 16.082], [19.615, -8.981, 16.384], [21.446, -6.73, 16.23], [23.121, -4.432, 16.447], [22.006, -10.602, 16.381], [23.729, -8.357, 16.508], [10.793, -6.123, 16.462], [11.404, -10.042, 16.288], [13.439, -9.829, 16.435], [15.752, -11.528, 16.279], [12.825, -5.874, 16.309], [14.537, -3.608, 16.191], [19.923, -10.874, 15.665], [15.164, -7.583, 16.289], [16.946, -5.297, 16.291], [18.702, -3.011, 16.191], [24.017, -10.32, 16.177], [17.539, -9.273, 16.329], [19.336, -7.012, 16.004], [21.134, -4.718, 16.17], [8.126, -2.447, 16.28], [21.672, -8.669, 16.359], [23.456, -6.401, 16.275], [10.489, -4.187, 15.628], [11.072, -8.049, 16.402], [8.11, -2.464, 18.464], [10.48, -4.153, 18.599], [11.079, -8.107, 18.528], [12.846, -5.84, 18.498], [14.6, -3.592, 18.406], [13.442, -9.827, 18.517], [15.218, -7.54, 18.473], [16.955, -5.276, 18.423], [18.693, -3.039, 18.388], [15.805, -11.506, 18.447], [17.556, -9.257, 18.455], [19.305, -6.973, 18.383], [21.047, -4.718, 18.399], [19.901, -10.945, 18.577], [21.641, -8.674, 18.478], [23.398, -6.398, 18.482], [24.008, -10.387, 18.456], [13.742, -11.79, 18.467], [12.54, -3.88, 18.474], [13.147, -7.83, 18.499], [14.898, -5.57, 18.404], [16.639, -3.305, 18.397], [15.501, -9.528, 18.452], [17.257, -7.266, 18.461], [19.009, -5.008, 18.414], [20.75, -2.752, 18.381], [17.864, -11.221, 18.382], [19.601, -8.968, 18.427], [21.357, -6.695, 18.407], [23.106, -4.435, 18.471], [21.953, -10.656, 18.447], [23.708, -8.39, 18.493], [10.782, -6.125, 18.486], [11.379, -10.083, 18.452], [13.744, -11.776, 20.618], [12.536, -3.878, 20.618], [13.14, -7.827, 20.618], [14.892, -5.57, 20.618], [16.644, -3.314, 20.618], [15.496, -9.519, 20.618], [17.248, -7.263, 20.618], [19.001, -5.006, 20.618], [20.753, -2.75, 20.618], [17.852, -11.212, 20.618], [19.605, -8.955, 20.618], [21.357, -6.699, 20.618], [23.11, -4.442, 20.618], [21.961, -10.648, 20.618], [23.714, -8.391, 20.618], [10.783, -6.135, 20.618], [11.387, -10.084, 20.618], [13.442, -9.802, 20.618], [15.798, -11.494, 20.618], [12.838, -5.853, 20.618], [14.59, -3.596, 20.618], [19.907, -10.93, 20.618], [15.194, -7.545, 20.618], [16.946, -5.288, 20.618], [18.699, -3.032, 20.618], [24.016, -10.366, 20.618], [17.55, -9.237, 20.618], [19.303, -6.981, 20.618], [21.055, -4.724, 20.618], [8.125, -2.468, 20.618], [21.659, -8.673, 20.618], [23.412, -6.417, 20.618], [10.481, -4.16, 20.618], [11.085, -8.109, 20.618], [8.125, -2.468, 22.73], [10.481, -4.16, 22.73], [11.085, -8.109, 22.73], [12.838, -5.853, 22.73], [14.59, -3.596, 22.73], [13.442, -9.802, 22.73], [15.194, -7.545, 22.73], [16.946, -5.288, 22.73], [18.699, -3.032, 22.73], [15.798, -11.494, 22.73], [17.55, -9.237, 22.73], [19.303, -6.981, 22.73], [21.055, -4.724, 22.73], [19.907, -10.93, 22.73], [21.659, -8.673, 22.73], [23.412, -6.417, 22.73], [24.016, -10.366, 22.73], [13.744, -11.776, 22.73], [12.536, -3.878, 22.73], [13.14, -7.827, 22.73], [14.892, -5.57, 22.73], [16.644, -3.314, 22.73], [15.496, -9.519, 22.73], [17.248, -7.263, 22.73], [19.001, -5.006, 22.73], [20.753, -2.75, 22.73], [17.852, -11.212, 22.73], [19.605, -8.955, 22.73], [21.357, -6.699, 22.73], [23.11, -4.442, 22.73], [21.961, -10.648, 22.73], [23.714, -8.391, 22.73], [10.783, -6.135, 22.73], [11.387, -10.084, 22.73]]}, "structure_relaxed_by_DFT": {"cell_angstrom": [[3.565, -9.59, 0.0], [14.683, 0.0, 0.0], [0.0, 0.0, 28.23]], "elements": ["O", "O", "O", "O", "O", "O", "O", "O", "Li", "Li", "Li", "Li", "Ta", "Ta", "Ta", "Ta", "O", "O", "O", "O", "O", "O", "O", "O", "O", "O", "O", "O", "Li", "Li", "Li", "Li", "Ta", "Ta", "Ta", "Ta", "O", "O", "O", "O", "O", "O", "O", "O", "O", "O", "O", "O", "Li", "Li", "Li", "Li", "Ta", "Ta", "Ta", "Ta", "O", "O", "O", "O", "O", "O", "O", "O", "O", "O", "O", "O", "Li", "Li", "Li", "Li", "Ta", "Ta", "Ta", "Ta", "O", "O", "O", "O", "O", "O", "O", "O", "O", "O", "O", "O", "Li", "Li", "Li", "Li", "Ta", "Ta", "Ta", "Ta", "O", "O", "O", "O", "O", "O", "O", "O", "O", "O", "O", "O", "Li", "Li", "Li", "Li", "Ta", "Ta", "Ta", "Ta", "O", "O", "O", "O", "Ti", "Ti", "Ti", "Ti", "Ti", "Ti", "Ti", "Ti", "Ti", "Ti", "Ti", "Ti", "Ti", "Ti", "Ti", "Ti", "Ti", "N", "N", "N", "N", "N", "N", "N", "N", "N", "N", "N", "N", "N", "N", "N", "N", "N", "Ti", "Ti", "Ti", "Ti", "Ti", "Ti", "Ti", "Ti", "Ti", "Ti", "Ti", "Ti", "Ti", "Ti", "Ti", "Ti", "Ti", "N", "N", "N", "N", "N", "N", "N", "N", "N", "N", "N", "N", "N", "N", "N", "N", "N", "Ti", "Ti", "Ti", "Ti", "Ti", "Ti", "Ti", "Ti", "Ti", "Ti", "Ti", "Ti", "Ti", "Ti", "Ti", "Ti", "Ti", "N", "N", "N", "N", "N", "N", "N", "N", "N", "N", "N", "N", "N", "N", "N", "N", "N", "Ti", "Ti", "Ti", "Ti", "Ti", "Ti", "Ti", "Ti", "Ti", "Ti", "Ti", "Ti", "Ti", "Ti", "Ti", "Ti", "Ti", "N", "N", "N", "N", "N", "N", "N", "N", "N", "N", "N", "N", "N", "N", "N", "N", "N"], "positions_angstrom": [[2.178, -5.12, 5.5], [0.395, -0.324, 5.5], [10.102, -6.69, 5.5], [8.32, -1.895, 5.5], [11.393, -3.023, 6.428], [13.176, -7.818, 6.428], [5.548, -7.052, 6.429], [3.766, -2.257, 6.429], [11.928, -6.438, 6.149], [10.146, -1.643, 6.149], [5.506, -8.912, 6.149], [3.724, -4.116, 6.149], [9.339, -7.655, 6.781], [7.557, -2.86, 6.781], [15.652, -4.887, 6.781], [13.87, -0.092, 6.781], [7.039, -4.629, 6.499], [8.821, -9.424, 6.499], [14.104, -3.885, 6.499], [15.887, -8.68, 6.499], [8.057, -6.739, 7.792], [6.275, -1.944, 7.792], [13.497, -1.622, 7.793], [15.279, -6.417, 7.793], [3.728, -8.656, 8.012], [1.946, -3.861, 8.012], [8.966, -2.998, 8.012], [10.749, -7.793, 8.012], [15.285, -2.434, 8.211], [17.068, -7.229, 8.211], [8.882, -4.957, 8.21], [7.1, -0.162, 8.21], [12.504, -3.474, 7.727], [14.286, -8.269, 7.727], [6.096, -5.986, 7.727], [4.314, -1.19, 7.727], [12.175, -5.362, 7.999], [10.392, -0.567, 7.999], [4.614, -4.77, 8.0], [6.396, -9.566, 8.0], [11.455, -2.828, 9.244], [13.237, -7.624, 9.244], [5.724, -7.16, 9.244], [3.942, -2.364, 9.244], [7.327, -4.769, 9.415], [9.11, -9.564, 9.415], [14.231, -3.591, 9.415], [16.013, -8.386, 9.415], [7.83, -8.005, 9.463], [6.048, -3.21, 9.463], [14.281, -5.607, 9.463], [12.498, -0.812, 9.463], [5.035, -9.044, 9.463], [3.253, -4.249, 9.463], [11.486, -6.646, 9.463], [9.703, -1.851, 9.463], [2.936, -6.122, 9.662], [1.154, -1.327, 9.662], [10.022, -5.434, 9.662], [8.24, -0.639, 9.662], [3.791, -8.435, 10.692], [1.988, -3.692, 10.792], [9.111, -3.161, 10.745], [10.858, -7.884, 10.787], [12.521, -5.644, 10.802], [10.602, -0.805, 11.174], [4.692, -4.42, 10.791], [6.468, -9.15, 10.918], [11.665, -3.907, 10.787], [13.967, -8.495, 10.777], [4.654, -6.358, 10.706], [3.06, -1.56, 10.792], [8.356, -5.072, 10.921], [6.617, -0.191, 10.924], [14.908, -2.758, 10.918], [16.706, -7.452, 10.939], [7.948, -6.927, 11.289], [6.043, -2.077, 11.177], [13.469, -1.452, 11.044], [15.136, -6.414, 11.242], [7.109, -4.365, 12.211], [9.095, -9.023, 12.395], [14.312, -4.035, 12.183], [16.395, -8.809, 12.23], [3.214, -6.358, 12.18], [1.138, -1.459, 12.297], [9.592, -5.23, 12.601], [8.023, -0.791, 12.104], [16.648, -4.826, 12.584], [14.918, 0.189, 12.294], [9.905, -7.168, 12.305], [8.063, -2.614, 12.406], [13.581, -5.956, 12.557], [12.442, -1.162, 12.683], [7.168, -8.347, 12.642], [5.315, -3.398, 12.445], [11.781, -2.958, 12.492], [13.343, -7.93, 12.633], [5.13, -8.263, 13.065], [3.693, -2.45, 12.49], [12.089, -5.307, 13.518], [11.294, -0.224, 14.006], [4.804, -4.952, 13.751], [7.211, -9.881, 13.875], [7.152, -6.995, 13.948], [6.087, -2.588, 13.994], [13.723, -1.547, 13.956], [14.707, -5.843, 14.068], [6.851, -5.143, 13.94], [5.806, -0.667, 13.945], [14.619, -3.701, 14.038], [15.432, -7.826, 13.892], [4.181, -6.81, 13.84], [2.281, -1.786, 13.706], [10.572, -3.989, 13.599], [13.018, -9.851, 13.183], [2.493, -7.388, 14.316], [1.88, -3.571, 14.094], [9.576, -2.275, 13.681], [11.745, -9.479, 14.415], [13.705, -11.79, 16.326], [12.526, -3.902, 16.37], [13.098, -7.828, 16.435], [14.835, -5.624, 16.165], [16.59, -3.352, 16.2], [15.438, -9.562, 16.323], [17.191, -7.278, 16.262], [19.05, -4.932, 16.219], [20.786, -2.699, 16.048], [17.718, -11.198, 16.057], [19.589, -9.004, 16.306], [21.429, -6.726, 16.201], [23.097, -4.422, 16.385], [22.013, -10.582, 16.29], [23.714, -8.338, 16.445], [10.773, -6.098, 16.407], [11.37, -10.043, 16.296], [13.421, -9.824, 16.405], [15.729, -11.527, 16.23], [12.804, -5.874, 16.304], [14.53, -3.602, 16.147], [19.91, -10.844, 15.548], [15.145, -7.588, 16.234], [16.932, -5.285, 16.27], [18.678, -2.989, 16.157], [24.009, -10.298, 16.139], [17.522, -9.263, 16.314], [19.312, -6.999, 15.971], [21.116, -4.708, 16.137], [8.119, -2.44, 16.269], [21.648, -8.659, 16.35], [23.442, -6.391, 16.25], [10.476, -4.208, 15.526], [11.057, -8.039, 16.392], [8.093, -2.46, 18.416], [10.462, -4.144, 18.549], [11.065, -8.094, 18.468], [12.838, -5.834, 18.439], [14.594, -3.587, 18.331], [13.422, -9.826, 18.46], [15.202, -7.536, 18.396], [16.944, -5.263, 18.365], [18.674, -3.019, 18.299], [15.803, -11.497, 18.369], [17.549, -9.246, 18.416], [19.282, -6.967, 18.199], [21.025, -4.703, 18.35], [19.883, -10.941, 18.518], [21.622, -8.666, 18.438], [23.384, -6.389, 18.416], [23.994, -10.378, 18.365], [13.733, -11.784, 18.416], [12.528, -3.872, 18.419], [13.134, -7.826, 18.442], [14.883, -5.562, 18.38], [16.63, -3.298, 18.364], [15.482, -9.522, 18.412], [17.241, -7.259, 18.406], [18.99, -4.996, 18.359], [20.728, -2.743, 18.357], [17.842, -11.215, 18.366], [19.586, -8.954, 18.368], [21.332, -6.684, 18.368], [23.085, -4.426, 18.422], [21.937, -10.64, 18.393], [23.689, -8.381, 18.45], [10.769, -6.114, 18.442], [11.364, -10.074, 18.424], [13.728, -11.77, 20.576], [12.52, -3.872, 20.576], [13.124, -7.821, 20.576], [14.876, -5.564, 20.576], [16.629, -3.308, 20.576], [15.481, -9.513, 20.576], [17.233, -7.257, 20.576], [18.985, -5.0, 20.576], [20.738, -2.744, 20.576], [17.837, -11.206, 20.576], [19.59, -8.949, 20.576], [21.342, -6.693, 20.576], [23.094, -4.436, 20.576], [21.946, -10.642, 20.576], [23.698, -8.385, 20.576], [10.768, -6.128, 20.576], [11.372, -10.077, 20.576], [13.426, -9.795, 20.576], [15.783, -11.488, 20.576], [12.822, -5.846, 20.576], [14.574, -3.59, 20.576], [19.892, -10.924, 20.576], [15.179, -7.539, 20.576], [16.931, -5.282, 20.576], [18.683, -3.026, 20.576], [24.0, -10.36, 20.576], [17.535, -9.231, 20.576], [19.287, -6.975, 20.576], [21.04, -4.718, 20.576], [8.109, -2.462, 20.576], [21.644, -8.667, 20.576], [23.396, -6.41, 20.576], [10.466, -4.154, 20.576], [11.07, -8.103, 20.576], [8.109, -2.462, 22.689], [10.466, -4.154, 22.689], [11.07, -8.103, 22.689], [12.822, -5.846, 22.689], [14.574, -3.59, 22.689], [13.426, -9.795, 22.689], [15.179, -7.539, 22.689], [16.931, -5.282, 22.689], [18.683, -3.026, 22.689], [15.783, -11.488, 22.689], [17.535, -9.231, 22.689], [19.287, -6.975, 22.689], [21.04, -4.718, 22.689], [19.892, -10.924, 22.689], [21.644, -8.667, 22.689], [23.396, -6.41, 22.689], [24.0, -10.359, 22.689], [13.728, -11.77, 22.689], [12.52, -3.872, 22.689], [13.124, -7.821, 22.689], [14.876, -5.564, 22.689], [16.629, -3.308, 22.689], [15.481, -9.513, 22.689], [17.233, -7.257, 22.689], [18.985, -5.0, 22.689], [20.738, -2.744, 22.689], [17.837, -11.206, 22.689], [19.59, -8.949, 22.689], [21.342, -6.693, 22.689], [23.094, -4.436, 22.689], [21.946, -10.642, 22.689], [23.698, -8.385, 22.689], [10.768, -6.128, 22.689], [11.372, -10.077, 22.689]]}, "notes_on_the_results": {"warnings": ["The first layer has been pulled out of shape. For 2 of its 17 N, the nearest atom of the film's other layers is 2.97 to 3.02 Å away, against 2.11 Å as it was laid. Parting the film just behind that layer wasn't calculated.", "Relaxed from where they part, the two sides would give 1.26 J/m². The work to part is less, since a side lies lower when it's relaxed as it was first made."]}, "run_times": ["search of a film's placings with PET-MAD (256 atoms): 414 s on 16 vCPUs (AMD EPYC).", "r²SCAN+rVV10 relaxation of a slab, 6 runs (120 to 256 atoms): 129 to 2,752 s each on 16 vCPUs (AMD EPYC, Intel Xeon).", "r²SCAN+rVV10 levels of a slab (256 atoms): 184 s on 16 vCPUs (AMD EPYC)."]}